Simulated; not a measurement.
{"formula": "Cs2(PF6)F2", "space_group": "C2/m", "property": "magnetic ordering temperature, exchange couplings and magnons", "method": {"name": "r²SCAN linear response, with a classical Monte Carlo", "program": "The DFT code and UppASD 6.0.2", "known_error": "Our tests had too few crystals with such spins to give its error."}, "notes": ["These values belong to the calculated collinear order, which may well not be the real one, and another order would have others.", "The spins are turned slightly, with all the electrons free to relax, and the energy is mapped on E = −Σ J e·e over pairs of unit vectors, so a positive J favours parallel spins.", "The response is on a k-mesh of 96 points, with 122 empty bands and a smearing of 0.05 eV.", "The Curie–Weiss temperature is much rougher than an ordering temperature, and can have the wrong sign where couplings compete.", "With the same couplings, quantum spins S would have mean-field and Curie–Weiss temperatures (S + 1)/S times as large as these classical ones.", "An element's sites are numbered as they come in the structure.", "The remaining notes are on the crystal's structure and ground state.", "Where the moments lie on non-metals, the gap in r²SCAN can be far narrower than a hybrid functional's.", "r²SCAN can choose the wrong magnetic order, or give one to a crystal that really has none."], "caution": "Some of these results are doubtful; see the notes after them.", "structure": {"cell": {"a": 11.524, "b": 8.286, "c": 5.325, "beta": 112.94}, "sites": [["Cs", "4i", 0.3177, 0, 0.7157], ["P", "2a", 0, 0, 0], ["F", "4i", 0.071, 0, 0.794], ["F", "4i", 0.4332, 0, 0.3147], ["F", "8j", 0.0958, 0.1384, 0.182]], "relaxed_in": "r²SCAN", "starting_structure": "a calculated one from the Alexandria database"}, "values": {"curie_temperature_K": null}, "ground_state": {"method": "r²SCAN", "program": "dft", "energy_above_hull_meV_per_atom": 48, "magnetic_order": "ferromagnetic", "kind_of_order_is_decided_in_this_method": false}, "notes_on_the_results": {"notes": ["None of the figures below is given as a value, since its spins lie on molecules or small clusters, whose atoms turn together, and the model takes each atom for a spin of its own.", "In this calculation it is an insulator. Its spins are F2 0.50 μB, with what they induce around them.", "The chief couplings in meV, each with the first atom's number of such neighbours: F2–F2 +347.1 (1 at 1.97 Å), −0.6 (1 at 4.20 Å), +0.34 (2 at 5.33 Å), −0.01 (4 at 7.40 Å).", "All of one atom's couplings add up to: F2 +347 meV. The model fades them out between 7 and 14 Å, and each sum is of the faded ones, though the chief couplings are given whole.", "This order isn't quite stable in the model, but cooling it in UppASD finds nothing that is lower by a thousandth of its energy.", "In a classical Monte Carlo (UppASD) it is disordered even at a twenty-fifth of the 1340 K of mean field, so no ordering temperature or magnons are given. Its couplings of over a twentieth of the strongest join the spins only into small groups. The Curie–Weiss temperature is +1340 K for these classical spins.", "The remaining notes are on the crystal's structure and ground state.", "The magnetic order is undecided, since the lowest states are too close to rank with confidence."]}, "run_times": {"this_property": ["r²SCAN single point (11 atoms, 75 k-points, spin-polarised, light settings): 14 s on 4 vCPUs (Intel Xeon).", "r²SCAN single point with exchange couplings (11 atoms, 96 k-points, spin-polarised): 2.9 min on 16 vCPUs (Intel Xeon).", "UppASD, classical Heisenberg Monte Carlo temperature scan with the model's ground state and spin waves (2 spins and 97 couplings per cell, supercells of some thousands of spins): 12 s on 16 vCPUs (AMD EPYC).", "Together these used 51 vCPU-minutes."]}}